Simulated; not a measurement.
{"formula": "BaSrRu2Ge2", "space_group": "P4mm", "property": "relaxed structure and formation energy", "method": {"name": "r²SCAN", "program": "dft", "known_error": "On layered and molecular crystals in our tests, it missed measured formation enthalpies by 0.09 eV per atom on average, and without dispersion forces made volumes 4% too large. Its competing phases and elements may have used any of our builds. Put on one zero, their energies agreed within 0.13 meV per atom in nine of ten, but about one magnetic run in fifty ended in another state."}, "notes": ["A learned potential took the relaxation's first steps, and DFT finished it. No distortion of lower symmetry was looked for, except any that an order of spins or orbitals brings, so the crystal may be unstable against one.", "The hull is built from a list of measured and predicted phases of these elements, in the same method. Most of those were relaxed by a learned potential and then loosely by DFT, which in a few left the potential's cell as it was.", "In our tests the cohesive energies of 22 transition metals missed by 0.4 eV per atom on average, and a compound carries its elements' errors in proportion.", "The states at the Fermi level are averaged over about 0.1 eV.", "A label such as Ge1 counts that element's sites, in the structure's order.", "Our list of phases has no other structure of this formula, so none was compared."], "values": {"formation_energy_eV_per_atom": -0.512, "energy_above_hull_meV_per_atom": 10, "cohesive_energy_eV_per_atom": 4.54, "band_gap_eV": 0.0, "states_at_fermi_level_per_eV_per_atom": 0.38, "unenhanced_sommerfeld_coefficient_mJ_per_K2_per_mol_of_atoms": 0.88, "density_g_per_cm3": 6.32, "volume_Å3_per_atom": 25.06, "magnetic_order": "none", "dimensions_of_bonding": 2, "is_polar": true, "nearest_neighbours_Å": {"Ru–Ge": 2.48, "Sr–Ru": 3.14, "Ba–Ru": 3.3}, "neighbours": {"Ba": "4 Ru at 3.30 Å and 6 Ge (4 at 3.38, 1 at 3.60 and 1 at 4.16 Å)", "Sr": "4 Ru at 3.14 Å and 5 Ge (4 at 3.30 and 1 at 3.40 Å)", "Ru": "4 Ge (2 at 2.48 and 2 at 2.49 Å), 4 Ru at 3.11 Å, 2 Sr at 3.14 Å and 2 Ba at 3.30 Å", "Ge1": "4 Ru at 2.48 Å, 4 Sr at 3.30 Å, 2 Ba at 3.60 and 4.16 Å and 4 Ge at 3.87 Å", "Ge2": "4 Ru at 2.49 Å, 4 Ba at 3.38 Å and 1 Sr at 3.40 Å"}, "lowest_mixture_of_other_formulas": [{"formula": "BaSrGe", "space_group": "Pnma", "share_of_atoms": 0.333, "formation_energy_eV_per_atom": -0.663, "structure_is_by_analogy": true}, {"formula": "BaRu2Ge2", "space_group": "Fddd", "share_of_atoms": 0.278, "formation_energy_eV_per_atom": -0.538, "structure_is_from": "the Materials Project"}, {"formula": "SrRu2Ge2", "space_group": "I4/mmm", "share_of_atoms": 0.278, "formation_energy_eV_per_atom": -0.547, "structure_is_from": "the Materials Project"}, {"formula": "Ru", "share_of_atoms": 0.111}], "energy_above_that_mixture_meV_per_atom": 10}, "structure": {"cell": {"a": 4.404, "c": 7.751}, "sites": [["Ba", "1a", 0, 0, 0], ["Sr", "1b", 0.5, 0.5, 0.394], ["Ru", "2c", 0.5, 0, 0.6826], ["Ge", "1a", 0, 0, 0.5362], ["Ge", "1b", 0.5, 0.5, 0.8321]], "relaxed_in": "r²SCAN", "before_relaxation": {"source": "a calculated one from the Open Quantum Materials Database", "space_group": "P4mm", "cell": {"a": 4.476, "c": 7.265}, "sites": [["Ba", "1a", 0, 0, 0], ["Sr", "1b", 0.5, 0.5, 0.3607], ["Ru", "2c", 0.5, 0, 0.6673], ["Ge", "1a", 0, 0, 0.5091], ["Ge", "1b", 0.5, 0.5, 0.8322]]}}, "notes_on_the_results": {"notes": ["The strongest bonds, judged by their lengths, form layers, and the shortest contact between those is Ba–Ge at 4.16 Å.", "The formation energy is relative to bcc Ba, fcc Sr (ferromagnetic in r²SCAN, unlike the real metal; the moments lower that metal by about 8 meV per Sr atom), hcp Ru and diamond Ge.", "No lower state came from starting with parallel or opposed spins."]}, "run_times": {"relaxation_and_ground_state": ["The learned potential PET-MAD, first guess at the structure, which DFT may not use (6 atoms): 12 s on 4 vCPUs (Intel Xeon).", "r²SCAN single point, 11 runs: from 13 s (6 atoms, 192 k-points, spin-polarised, light settings) to 31 s (6 atoms, 576 k-points) on 4 vCPUs, summing to 4.0 min.", "r²SCAN single point (12 atoms, 96 k-points, spin-polarised, light settings): 14 s on 16 vCPUs (AMD EPYC).", "r²SCAN relaxation (6 atoms, 294 k-points, 6 steps): 33 s on 4 vCPUs (Intel Xeon).", "r²SCAN single point with band energies (6 atoms, 294 k-points, bands at 160 k-points): 22 s on 4 vCPUs (AMD EPYC).", "Together these used 24 vCPU-minutes."]}}